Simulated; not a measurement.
{"formula": "TiGe2", "space_group": "Fddd", "property": "plasma frequency and Fermi velocity", "method": {"name": "r²SCAN", "program": "The DFT code and BoltzTraP2 26.3.1", "known_error": "In our tests on 28 metals, its plasma frequencies missed the measured ones by 13% in the median and were mostly too high, most of all in the magnets Fe and FeSn, at 1.7 and 2.6 times the measured."}, "notes": ["BoltzTraP2 interpolated the bands from 343 irreducible k-points. The sums over the Fermi surface are at 300 K, without spin–orbit coupling. The plasma frequency is Drude's, unscreened. All electrons are taken to have one mean free path λ, which isn't calculated. Correlations that make electrons heavier are left out.", "The remaining notes are on the crystal's structure and ground state.", "A real form can lie above another if it is made at high pressure or temperature. DFT can also misrank two forms, as r²SCAN puts rutile above anatase, and hcp Co above bcc."], "caution": "The crystal's structure or ground state is in some doubt; see the notes after the results.", "values": {"plasma_frequency_eV": 5.02, "rms_fermi_velocity_1e5_m_per_s": 6.88, "resistivity_times_mean_free_path_1e-16_ohm_m2": 14.3, "lowest_plasma_frequency_eV": 4.91, "highest_plasma_frequency_eV": 5.17, "resistivity_times_mean_free_path_along_best_axis_1e-16_ohm_m2": 12.7, "resistivity_times_mean_free_path_along_worst_axis_1e-16_ohm_m2": 15.4}, "structure": {"origin_choice": 2, "cell": {"a": 5.037, "b": 8.624, "c": 8.744}, "sites": [["Ti", "8a", 0.125, 0.125, 0.125], ["Ge", "16f", 0.125, 0.457, 0.125]], "relaxed_in": "r²SCAN", "starting_structure": "a calculated one from the Materials Project"}, "ground_state": {"method": "r²SCAN", "program": "dft", "energy_above_hull_meV_per_atom": 49, "magnetic_order": "none"}, "notes_on_the_results": {"notes": ["The plasma frequency is 5.17 eV along a, 4.99 along b and 4.91 along c, with a root mean square of 5.02.", "The resistivity times λ is 12.7 × 10⁻¹⁶ Ω m² along a, 15.1 along b and 15.4 along c, with a harmonic mean of 14.3.", "The remaining notes are on the crystal's structure and ground state.", "Another structure of this formula, one built by analogy with a form of HfGe₂, in space group Cmcm, lies 10 meV per atom below the crystal."]}, "run_times": {"this_property": ["r²SCAN single point with band energies, 3 runs (6 atoms, 8×8×8 k-mesh): from 11 s (bands at 136 k-points) to 20 s (bands at 343 k-points) on 4 vCPUs, summing to 44 s.", "BoltzTraP2, band interpolation and Boltzmann transport, 2 runs (6 atoms, 4 bands): 6 s (136 irreducible k-points) and 8 s (343 irreducible k-points) on 4 vCPUs (AMD EPYC).", "Together these used 3.9 vCPU-minutes."]}}